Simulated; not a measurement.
{"material": "amorphous Hf₈₄Zr₁₆ oxide", "family": "amorphous high-κ oxides", "design": {"base": "Hf", "second": "Zr", "second_percent": 16, "third": null, "third_percent": 0, "fourth": null, "fourth_percent": 0, "nitrogen": 0}, "nominal_atomic_percent": {"Hf": 28.0, "O": 66.67, "Zr": 5.33}, "method": "One cell of this glass, which learned potentials quenched from the melt and DFT then relaxed. One cell's values scatter about the glass's. Springs kept the hot anions from pairing. So fast a quench leaves more disorder than a real glass has, and the composition may really crystallise or unmix. VASP then calculated the cells in r²SCAN+rVV10 at one k-point, without spin. A cell counts as relaxed if no force is over 0.15 eV/Å. A learned potential proposes how the ions follow a strain or a field, and directions in which it slides are pinned. That can leave one cell's modulus a fifth too high. The moduli are Voigt's averages, an upper bound. Neighbours are counted within 1.32 times the cation's usual distance to its three nearest anions, and their means are over the cations. The mean bond length averages each kind of bond's median. The formation energy is from the elements' crystals and molecules, whose runs had their own cutoff and k-meshes, with no correction. The electrons' responses are plain r²SCAN's. The spectrum is of independent electrons on a finer mesh, with the empty bands raised by HSE06's shift. Tauc's line is fitted where α is 30,000 to 200,000 per cm, and no gap is given where it ends well below the cells' lowest transitions. The index is at 633 nm, from ε∞ in a finite field, with that spectrum's dispersion.", "check_against_measurements": {"summary": "Against measurements on dense films and bulk glasses of oxides and oxynitrides, this method's mean error, and its root-mean-square error in a change, were: density 1% low and 5% (45 cases); Young's modulus 18% low and 21% (29 cases); index 1% high and 3% (34 cases); dielectric constant κ 3% low and 37% (76 cases); Tauc gap 13% low and 23% (31 cases, and 1 with no value). Over amorphous materials of all sorts, they were 1% high and 2% for 50 bond lengths, and 1% high and 13% for 53 coordination numbers. No formation energy or thermal conductivity was compared.", "properties": {"density": {"bar": "met", "least_change_taken_as_resolved": "12%"}, "Young's modulus": {"bar": "missed, with an error in a change of 21% (23% among films), against a bar of 11% and 64% for predicting no change", "least_change_taken_as_resolved": "26%"}, "refractive index": {"bar": "missed, with an error in a change of 4.1% among films, against a bar of 3.5% and 19% for predicting no change", "least_change_taken_as_resolved": "7%"}, "dielectric constant κ": {"bar": "missed, with an error in a change of 37% (45% among films), against a bar of 15% and 90% for predicting no change", "least_change_taken_as_resolved": "57%"}, "Tauc gap": {"bar": "missed, with an error in a change of 23%, against a bar of 9% and 39% for predicting no change", "least_change_taken_as_resolved": "26%"}, "mean bond length": {"bar": "missed, with an error in a change of 2.7% among films, against a bar of 2% and 22% for predicting no change", "least_change_taken_as_resolved": "4%"}, "mean coordination number": {"bar": "missed, with an error in a change of 13% (15% among films), against a bar of 10% and 69% for predicting no change", "least_change_taken_as_resolved": "17%"}}}, "atoms_in_the_cell": {"Hf": 28, "O": 66, "Zr": 5}, "density_g_per_cm3": 9.262, "youngs_modulus_gpa": 150.739, "mean_coordination": 6.818, "mean_bond_length_angstrom": 2.129, "formation_energy_ev_per_atom": -3.737, "bulk_modulus_gpa": 127.62, "shear_modulus_gpa": 57.837, "failures": [], "structure_from_the_learned_potential": {"cubic_cell_side_angstrom": 10.571, "positions_angstrom": {"Hf": [[10.084, 0.12, 5.212], [4.717, 1.664, 3.382], [1.267, 2.428, 3.602], [3.505, 5.676, 3.652], [7.929, 9.663, 8.636], [2.824, 0.101, 5.718], [7.954, 9.437, 2.241], [1.479, 8.165, 10.203], [4.766, 8.831, 3.62], [0.988, 0.506, 8.391], [6.423, 4.244, 5.333], [4.534, 8.868, 8.948], [4.92, 7.042, 0.992], [2.848, 0.319, 0.765], [0.532, 5.444, 5.367], [3.029, 3.436, 6.444], [6.717, 0.015, 5.638], [10.432, 8.102, 7.325], [8.149, 5.746, 2.949], [8.568, 2.237, 8.111], [0.825, 4.851, 9.029], [5.793, 0.978, 0.174], [3.142, 7.467, 6.261], [9.898, 1.803, 0.482], [8.612, 5.46, 7.784], [8.137, 6.895, 10.56], [5.327, 5.401, 8.416], [7.399, 7.622, 5.98]], "O": [[7.007, 6.115, 4.557], [4.253, 5.29, 1.812], [6.751, 8.802, 4.44], [9.251, 6.652, 6.135], [6.808, 2.416, 9.6], [1.156, 1.261, 10.305], [9.854, 1.975, 4.25], [6.57, 0.533, 2.146], [6.701, 5.952, 6.954], [4.184, 6.92, 7.886], [3.309, 1.99, 4.826], [10.248, 9.025, 3.944], [1.508, 9.502, 1.359], [8.21, 0.127, 4.251], [9.68, 6.006, 9.477], [9.122, 5.184, 1.195], [6.126, 10.268, 9.194], [1.133, 7.287, 6.037], [3.564, 7.578, 2.517], [1.477, 6.429, 3.607], [1.713, 4.587, 0.276], [7.516, 3.876, 3.552], [8.075, 8.959, 0.109], [3.984, 1.822, 10.384], [2.734, 5.406, 5.711], [6.006, 8.39, 2.053], [4.719, 4.13, 4.284], [1.335, 0.493, 4.317], [4.547, 7.105, 4.876], [6.409, 1.962, 4.681], [0.766, 7.103, 1.219], [0.005, 9.242, 9.015], [9.255, 0.402, 1.834], [8.897, 9.314, 6.482], [2.431, 4.063, 8.194], [8.14, 2.637, 1.235], [3.404, 7.578, 10.294], [2.825, 1.982, 2.115], [9.92, 5.168, 3.743], [7.934, 3.708, 6.834], [4.816, 10.532, 4.975], [8.621, 7.55, 2.136], [2.452, 1.432, 7.249], [3.948, 10.494, 2.649], [1.267, 6.916, 8.602], [3.63, 9.287, 7.096], [6.733, 5.885, 1.293], [4.529, 9.881, 0.272], [7.448, 0.815, 7.278], [4.851, 4.482, 10.122], [1.232, 3.504, 5.303], [2.216, 4.216, 2.86], [5.946, 7.359, 9.768], [7.273, 5.141, 9.362], [4.982, 3.968, 6.964], [5.419, 2.786, 1.681], [6.365, 8.985, 7.076], [8.986, 0.708, 9.484], [10.124, 1.331, 7.108], [0.17, 2.958, 1.947], [10.463, 4.773, 7.207], [9.886, 3.251, 9.398], [2.74, 8.873, 4.603], [8.357, 7.634, 8.312], [2.518, 9.837, 9.369], [0.966, 9.804, 6.631]], "Zr": [[3.442, 3.621, 0.899], [1.313, 8.426, 3.08], [6.811, 3.918, 0.453], [8.124, 1.952, 3.181], [0.526, 5.199, 1.932]]}}, "structure_relaxed_by_dft": {"cubic_cell_side_angstrom": 10.529, "positions_angstrom": {"Hf": [[10.023, 0.161, 5.239], [4.725, 1.692, 3.379], [1.269, 2.409, 3.593], [3.465, 5.665, 3.625], [7.908, 9.625, 8.633], [2.799, 0.089, 5.692], [8.027, 9.384, 2.4], [1.475, 8.128, 10.154], [4.756, 8.806, 3.607], [0.966, 0.505, 8.372], [6.389, 4.197, 5.314], [4.545, 8.842, 8.89], [4.899, 7.058, 0.991], [2.882, 0.3, 0.76], [0.494, 5.437, 5.325], [3.023, 3.413, 6.392], [6.676, 0.02, 5.65], [10.389, 8.06, 7.295], [8.061, 5.743, 2.921], [8.486, 2.252, 8.107], [0.874, 4.86, 8.96], [5.847, 0.959, 0.22], [3.103, 7.425, 6.258], [9.88, 1.777, 0.48], [8.596, 5.43, 7.777], [8.091, 6.914, 10.51], [5.303, 5.356, 8.386], [7.354, 7.576, 5.987]], "O": [[6.977, 6.078, 4.555], [4.211, 5.286, 1.791], [6.769, 8.782, 4.437], [9.209, 6.605, 6.113], [6.816, 2.41, 9.526], [1.19, 1.282, 10.263], [9.82, 2.0, 4.28], [6.579, 0.509, 2.237], [6.678, 5.9, 6.944], [4.199, 6.897, 7.852], [3.257, 1.967, 4.789], [10.045, 9.002, 3.803], [1.512, 9.458, 1.349], [8.175, 0.177, 4.284], [9.7, 6.057, 9.44], [8.981, 5.068, 1.154], [6.102, 10.264, 9.145], [1.086, 7.292, 5.94], [3.538, 7.575, 2.504], [1.449, 6.403, 3.571], [1.674, 4.527, 0.269], [7.421, 3.864, 3.436], [8.027, 8.969, 0.113], [4.037, 1.779, 10.366], [2.699, 5.399, 5.688], [6.03, 8.322, 2.104], [4.657, 4.085, 4.264], [1.294, 0.448, 4.283], [4.528, 7.086, 4.868], [6.377, 1.999, 4.72], [0.747, 7.062, 1.193], [0.008, 9.185, 8.996], [9.274, 0.398, 1.858], [8.848, 9.262, 6.452], [2.508, 4.089, 8.169], [8.048, 2.486, 1.164], [3.39, 7.54, 10.23], [2.784, 1.97, 2.091], [9.836, 5.164, 3.707], [7.926, 3.692, 6.77], [4.79, 10.492, 4.967], [8.619, 7.492, 2.053], [2.425, 1.44, 7.215], [3.952, 10.479, 2.634], [1.346, 6.907, 8.484], [3.597, 9.257, 7.067], [6.671, 5.883, 1.284], [4.57, 9.785, 0.305], [7.43, 0.798, 7.271], [4.862, 4.433, 10.091], [1.228, 3.501, 5.279], [2.179, 4.199, 2.84], [5.949, 7.34, 9.731], [7.258, 5.124, 9.329], [4.98, 3.931, 6.916], [5.407, 2.762, 1.681], [6.305, 8.943, 7.067], [9.024, 0.7, 9.43], [10.074, 1.32, 7.073], [0.1, 2.946, 1.974], [10.447, 4.755, 7.177], [9.838, 3.276, 9.342], [2.708, 8.824, 4.585], [8.302, 7.593, 8.261], [2.525, 9.808, 9.339], [0.955, 9.762, 6.611]], "Zr": [[3.437, 3.602, 0.877], [1.26, 8.409, 3.069], [6.841, 3.926, 0.476], [8.121, 1.961, 3.162], [0.48, 5.155, 1.904]]}}, "run_times": ["melt and quench on the learned potential PET-MAD-S 1.6 (with VASP's single points, to correct its pressure), 6 runs (99 to 102 atoms): 6,706 to 7,341 s each on 4 vCPUs (AMD EPYC).", "r²SCAN+rVV10 relaxation in VASP, 6 runs (99 to 102 atoms): 318 to 1,533 s each on 16 vCPUs (AMD EPYC).", "r²SCAN response to a field in VASP, 4 runs (99 to 102 atoms): 930 to 1,986 s each on 16 vCPUs (AMD EPYC, Intel Xeon).", "r²SCAN+rVV10 force constants in VASP, 4 runs (99 to 102 atoms): 448 to 720 s each on 16 vCPUs (AMD EPYC).", "r²SCAN+rVV10 elastic constants in VASP, 6 runs (99 to 102 atoms): 886 to 2,136 s each on 16 vCPUs (AMD EPYC, Intel Xeon).", "HSE06 levels in VASP, 4 runs (99 to 102 atoms): 185 to 259 s each on 16 vCPUs (AMD EPYC).", "r²SCAN optical spectrum in VASP, 4 runs (99 to 102 atoms): 508 to 580 s each on 16 vCPUs (AMD EPYC, Intel Xeon)."]}